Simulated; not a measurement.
{"formula": "Na6HCl5", "space_group": "C2/m", "property": "relaxed structure and formation energy", "method": {"name": "r²SCAN", "program": "dft", "known_error": "On oxides and halides in our tests, it missed measured formation enthalpies by 0.07 eV per atom and volumes by 1% on average. Its competing phases and elements may have used any of our builds. Put on one zero, their energies agreed within 0.13 meV per atom in nine of ten, but about one magnetic run in fifty ended in another state."}, "notes": ["A learned potential took the relaxation's first steps, and DFT finished it. No distortion of lower symmetry was looked for, except any that an order of spins or orbitals brings, so the crystal may be unstable against one.", "The hull is built from a list of measured and predicted phases of these elements, in the same method. Most of those were relaxed by a learned potential and then loosely by DFT, which in a few left the potential's cell as it was.", "A label such as Na1 counts that element's sites, in the structure's order.", "The formation energy is relative to bcc Na, H₂ molecules and Cl₂ molecules.", "Our list of phases has no other structure of this formula, so none was compared.", "The gap in r²SCAN is typically 20 to 30% too narrow, by our tests."], "values": {"formation_energy_eV_per_atom": -1.775, "energy_above_hull_meV_per_atom": 21, "cohesive_energy_eV_per_atom": 3.05, "band_gap_eV": 5.36, "gap_is_direct": false, "least_direct_gap_eV": 5.54, "density_g_per_cm3": 2.08, "volume_Å3_per_atom": 21.04, "magnetic_order": "none", "dimensions_of_bonding": 3, "is_polar": false, "nearest_neighbours_Å": {"Na–H": 2.63, "Na–Cl": 2.75}, "neighbours": {"Na1": "1 H at 2.63 Å and 5 Cl (2 at 2.76, 2 at 2.77 and 1 at 2.89 Å) [NaHCl₅ octahedron, uneven bonds]", "Na2": "1 H at 2.65 Å and 5 Cl (2 at 2.75, 2 at 2.78 and 1 at 2.87 Å) [NaHCl₅ octahedron, uneven bonds]", "H": "6 Na (2 at 2.63 and 4 at 2.65 Å)", "Cl1": "6 Na (4 at 2.75 and 2 at 2.89 Å)", "Cl2": "6 Na (2 at 2.77 and 4 at 2.78 Å)", "Cl3": "6 Na (2 at 2.75, 2 at 2.76 and 2 at 2.87 Å)"}, "shortest_distances_of_other_pairs_Å": {"Na–Na": 3.71}, "lowest_mixture_of_other_formulas": [{"formula": "NaCl", "space_group": "Fm-3m", "share_of_atoms": 0.833, "formation_energy_eV_per_atom": -2.098, "structure_is_from": "the Materials Project"}, {"formula": "NaH", "space_group": "Fm-3m", "share_of_atoms": 0.167, "formation_energy_eV_per_atom": -0.288, "structure_is_from": "the Materials Project"}], "energy_above_that_mixture_meV_per_atom": 21}, "structure": {"cell": {"a": 6.765, "b": 11.719, "c": 6.756, "beta": 109.48}, "sites": [["Na", "4i", 0.2362, 0, 0.7604], ["Na", "8j", 0.2399, 0.1589, 0.2425], ["H", "2a", 0, 0, 0], ["Cl", "2d", 0, 0.5, 0.5], ["Cl", "4g", 0, 0.3332, 0], ["Cl", "4h", 0, 0.1676, 0.5]], "relaxed_in": "r²SCAN", "before_relaxation": {"source": "a calculated one from the Alexandria database", "space_group": "C2/m", "cell": {"a": 6.851, "b": 11.868, "c": 6.836, "beta": 109.49}, "sites": [["Na", "4i", 0.2355, 0, 0.7613], ["Na", "8j", 0.2395, 0.1586, 0.2425], ["H", "2a", 0, 0, 0], ["Cl", "2d", 0, 0.5, 0.5], ["Cl", "4g", 0, 0.3331, 0], ["Cl", "4h", 0, 0.1669, 0.5]]}}, "notes_on_the_results": {"notes": ["Through its 1 H and 5 Cl, each Na shares edges with 12 Na, and corners with 6 Na (Na–H/Cl–Na 176 to 180°).", "The relaxed crystal is itself among the listed phases, one from Alexandria.", "No moments survive from a start with parallel spins.", "The band gap is indirect, from the zone-boundary point k = (0, 1, 0.5) to a point near k = (0, 0.48, 0). The least direct gap lies at a point near k = (0, 0.6, 0). Here k is in the reciprocal axes of the conventional cell."]}, "run_times": {"relaxation_and_ground_state": ["The learned potential PET-MAD, first guess at the structure, which DFT may not use (12 atoms): 13 s on 4 vCPUs (AMD EPYC).", "r²SCAN single point (12 atoms, 36 k-points, spin-polarised): 18 s on 4 vCPUs (Intel Xeon).", "r²SCAN relaxation (12 atoms, 36 k-points, 5 steps): 19 s on 4 vCPUs (Intel Xeon).", "r²SCAN relaxation (12 atoms, 180 k-points, 2 steps): 10 s on 16 vCPUs (Intel Xeon).", "r²SCAN single point with band energies (12 atoms, 36 k-points, bands at 70 k-points): 7 s on 16 vCPUs (Intel Xeon).", "r²SCAN single point with band energies, 2 runs (12 atoms, 36 k-points): 8 s (bands at 10 k-points) and 11 s (bands at 31 k-points) on 4 vCPUs (Intel Xeon).", "Together these used 9.1 vCPU-minutes."]}}